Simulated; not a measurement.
{"material": "Au(001) on CaF₂(110) (fluorite structure)", "family": "metal films on oxides and halides", "design": {"metal": "Au(001)", "substrate": "CaF2(110)"}, "interface": "Au(001) on CaF₂(110) (fluorite structure)", "metal_structure": "fcc", "model": "A clean film on a clean face, at 0 K. It is strained to a common cell with at least six of its atoms to a layer, and never to a smaller one or a multiple of that, even where the two lattices match, so it usually meets the face at many different sites. The work of adhesion is the work to part them, or twice the metal's surface energy if that is less. The contact angle follows from it by the Young–Dupré equation.", "method": "r²SCAN+rVV10 with PAW at 450 eV, in the DFT code. The learned potential PET-MAD searched for the face's reconstruction and the film's placing, and DFT relaxed the lowest that it found, with the ceramic's lower half held and the film's outer layers rigid. There is no dipole correction. Each material's crystal and surface energy, and an insulator's band edges, were calculated once beforehand, and aren't among this design's timed runs.", "check_against_measurements": {"summary": "The work of adhesion was compared with published wetting, mostly read at second hand (Harding 1970, Ogino 1973, Li 1992, Gladkikh 2015, and others). Nearly all is of liquid drops, whose works were divided by 0.78, the median ratio of the liquids' measured tensions to the calculated surface energies. On 46 pairs, changes were 0.73 J/m² off, against 0.84 for predicting none, but changes of substrate alone were no better than predicting none, and Fe, Co and Ni on silica came out about 1 J/m² too low. So the least change is supported only for a change of metal. A single contact angle, fitted to all pairs, does better, at 0.60. Pairs that reacted in the laboratory were left out, though some are allowed here, such as Ti on MgO. The angle was not scored, and the height and the barrier are unchecked. Three pairs that were found later, on Y₂O₃ and BaTiO₃, were missed by 0.4 to 0.6 J/m², and leave those figures nearly as they are. Only 16 of the listed crystals were compared, so the rest are unchecked, as are films of Sb, Bi and compounds.", "properties": {"work of adhesion": {"bar": "missed, with an error in a change of 0.73 J/m² where at most 0.45 was allowed, and 73% of signs right where 80% were needed", "least_change_taken_as_resolved": "0.8 J/m²"}}, "failed": {"a work of adhesion's change between two substrates": "an error in a change of 0.68 J/m², against a bar of 0.45 and 0.60 for predicting no change"}}, "work_of_adhesion_J_per_m2": 0.5, "work_to_part_J_per_m2": 0.5, "work_to_part_before_sides_relax_J_per_m2": 0.51, "work_to_part_by_PET_MAD_J_per_m2": 0.27, "given_back_as_sides_relax_J_per_m2": {"film": 0.01, "ceramic": 0.01}, "contact_angle_degrees": 130, "metal_surface_energy_J_per_m2": 1.39, "ceramic_surface_energy_mean_of_both_faces_J_per_m2": 0.86, "first_layer_above_highest_ceramic_atom_angstrom": 2.74, "first_layer_to_nearest_ceramic_atom": {"Au–F": {"least_angstrom": 2.76, "mean_angstrom": 3.06, "film_atoms": 12, "film_atoms_near_the_least": 8, "near_means_within_angstrom": 0.35}, "Au–Ca": {"least_angstrom": 3.1, "mean_angstrom": 3.46, "film_atoms": 12, "film_atoms_near_the_least": 6, "near_means_within_angstrom": 0.35}}, "in_the_top_angstrom_of_a_cell_of_the_bare_face": "2 F and 1 Ca", "area_angstrom2": 103.7, "film_principal_strains": [0.0443, -0.0154], "angle_as_laid_between_film_shortest_in_plane_bond_and_face_shortest_repeat_degrees": 27.9, "k_mesh": [4, 2, 1], "electron_barrier_with_HSE06_edges_eV": 5.38, "ceramic_HSE06_gap_on_its_mesh_eV": 9.53, "barrier_range_over_the_middle_atoms_eV": 0.21, "barrier_definition": "The bulk's HSE06 conduction edge, lined up on the electrostatic potential at the slab's middle atoms, less the slab's r²SCAN+rVV10 Fermi level. The range is the span of those atoms' line-ups. That span is between single sites of a thin, relaxed slab, and isn't the mean's error. In 173 test designs the innermost atoms alone moved the mean by at most about 0.25 eV.", "bulk_HSE06_and_r2SCAN_edges_seconds_on_16_CPUs": 4, "structure_relaxed_by_PET_MAD": {"cell_angstrom": [[3.83, 5.416, 0.0], [-11.489, 10.832, 0.0], [0.0, 0.0, 27.625]], "elements": ["F", "F", "F", "F", "F", "F", "F", "F", "F", "F", "Ca", "Ca", "Ca", "Ca", "Ca", "F", "F", "F", "F", "F", "F", "F", "F", "F", "F", "Ca", "Ca", "Ca", "Ca", "Ca", "F", "F", "F", "F", "F", "F", "F", "F", "F", "F", "Ca", "Ca", "Ca", "Ca", "Ca", "F", "F", "F", "F", "F", "F", "F", "F", "F", "F", "Ca", "Ca", "Ca", "Ca", "Ca", "F", "F", "F", "F", "F", "F", "F", "F", "F", "F", "Ca", "Ca", "Ca", "Ca", "Ca", "Au", "Au", "Au", "Au", "Au", "Au", "Au", "Au", "Au", "Au", "Au", "Au", "Au", "Au", "Au", "Au", "Au", "Au", "Au", "Au", "Au", "Au", "Au", "Au", "Au", "Au", "Au", "Au", "Au", "Au", "Au", "Au", "Au", "Au", "Au", "Au", "Au", "Au", "Au", "Au", "Au", "Au", "Au", "Au", "Au", "Au", "Au", "Au"], "positions_angstrom": [[-9.575, 9.543, 5.501], [-1.915, 9.543, 5.501], [-5.745, 9.543, 5.501], [1.915, 4.127, 5.501], [-1.915, 4.127, 5.501], [-5.745, 12.127, 5.5], [-1.915, 6.711, 5.5], [-5.745, 6.711, 5.5], [-9.575, 12.127, 5.5], [1.915, 6.711, 5.5], [-7.66, 10.835, 5.657], [-3.83, 5.419, 5.657], [-3.83, 10.835, 5.657], [-0.0, 0.002, 5.657], [-0.0, 5.419, 5.657], [-7.66, 12.195, 7.443], [-3.83, 6.778, 7.443], [-3.83, 12.195, 7.443], [-0.0, 1.362, 7.443], [-0.0, 6.778, 7.443], [-7.66, 14.891, 7.443], [-3.83, 9.474, 7.443], [-7.66, 9.474, 7.443], [-0.0, 4.058, 7.443], [-3.83, 4.058, 7.443], [-5.745, 13.542, 7.361], [-1.915, 8.126, 7.361], [-5.745, 8.126, 7.361], [1.915, 2.71, 7.361], [-1.915, 2.71, 7.361], [-9.574, 9.478, 9.341], [-1.915, 9.478, 9.341], [-5.745, 9.478, 9.341], [1.915, 4.062, 9.341], [-1.915, 4.062, 9.341], [-5.745, 12.186, 9.341], [-1.915, 6.77, 9.341], [-5.745, 6.77, 9.341], [-9.574, 12.186, 9.341], [1.915, 6.77, 9.341], [-7.66, 10.832, 9.342], [-3.83, 5.416, 9.342], [-3.83, 10.832, 9.342], [0.0, 0.0, 9.342], [0.0, 5.416, 9.342], [-7.669, 12.191, 11.267], [-3.812, 6.775, 11.268], [-3.835, 12.197, 11.254], [-0.006, 1.351, 11.277], [-0.002, 6.772, 11.276], [-7.646, 14.889, 11.269], [-3.842, 9.476, 11.27], [-7.654, 9.474, 11.276], [-0.007, 4.052, 11.262], [-3.834, 4.052, 11.261], [-5.746, 13.538, 11.314], [-1.917, 8.13, 11.33], [-5.743, 8.118, 11.325], [1.912, 2.709, 11.321], [-1.915, 2.705, 11.322], [-9.564, 9.522, 13.261], [-1.925, 9.523, 13.229], [-5.74, 9.495, 13.291], [1.923, 4.103, 13.204], [-1.926, 4.105, 13.228], [-5.75, 12.129, 13.214], [-1.902, 6.743, 13.284], [-5.746, 6.721, 13.196], [-9.589, 12.147, 13.252], [1.914, 6.717, 13.266], [-7.664, 10.835, 13.073], [-3.838, 5.411, 13.064], [-3.834, 10.844, 13.066], [0.0, -0.009, 13.088], [0.007, 5.407, 13.07], [-2.906, 16.905, 16.047], [-5.45, 15.472, 15.981], [-8.021, 14.142, 15.992], [-6.748, 18.222, 15.964], [-9.31, 16.87, 15.986], [-8.02, 20.879, 16.077], [-10.594, 19.583, 15.973], [-9.296, 23.596, 15.924], [-11.855, 22.282, 16.088], [-14.385, 20.914, 16.033], [-13.11, 24.988, 15.919], [-4.163, 12.795, 15.999], [-4.819, 10.756, 18.016], [-3.533, 14.835, 17.996], [-6.099, 13.492, 18.031], [-4.846, 17.525, 18.011], [-7.38, 16.182, 17.988], [-6.085, 20.24, 18.027], [-8.658, 18.857, 18.019], [-11.224, 17.545, 18.0], [-9.933, 21.597, 18.044], [-12.48, 20.205, 18.02], [-11.211, 24.318, 18.005], [-13.775, 22.98, 18.034], [-2.912, 16.858, 20.075], [-5.466, 15.504, 20.075], [-8.019, 14.15, 20.075], [-6.742, 18.212, 20.075], [-9.295, 16.858, 20.075], [-8.019, 20.92, 20.075], [-10.572, 19.566, 20.075], [-9.295, 23.628, 20.075], [-11.848, 22.274, 20.075], [-14.402, 20.92, 20.075], [-13.125, 24.982, 20.075], [-4.189, 12.796, 20.075], [-4.827, 10.765, 22.125], [-3.55, 14.827, 22.125], [-6.104, 13.473, 22.125], [-4.827, 17.535, 22.125], [-7.38, 16.181, 22.125], [-6.104, 20.243, 22.125], [-8.657, 18.889, 22.125], [-11.21, 17.535, 22.125], [-9.934, 21.597, 22.125], [-12.487, 20.243, 22.125], [-11.21, 24.306, 22.125], [-13.763, 22.951, 22.125]]}, "structure_relaxed_by_DFT": {"cell_angstrom": [[3.83, 5.416, 0.0], [-11.489, 10.832, 0.0], [0.0, 0.0, 27.625]], "elements": ["F", "F", "F", "F", "F", "F", "F", "F", "F", "F", "Ca", "Ca", "Ca", "Ca", "Ca", "F", "F", "F", "F", "F", "F", "F", "F", "F", "F", "Ca", "Ca", "Ca", "Ca", "Ca", "F", "F", "F", "F", "F", "F", "F", "F", "F", "F", "Ca", "Ca", "Ca", "Ca", "Ca", "F", "F", "F", "F", "F", "F", "F", "F", "F", "F", "Ca", "Ca", "Ca", "Ca", "Ca", "F", "F", "F", "F", "F", "F", "F", "F", "F", "F", "Ca", "Ca", "Ca", "Ca", "Ca", "Au", "Au", "Au", "Au", "Au", "Au", "Au", "Au", "Au", "Au", "Au", "Au", "Au", "Au", "Au", "Au", "Au", "Au", "Au", "Au", "Au", "Au", "Au", "Au", "Au", "Au", "Au", "Au", "Au", "Au", "Au", "Au", "Au", "Au", "Au", "Au", "Au", "Au", "Au", "Au", "Au", "Au", "Au", "Au", "Au", "Au", "Au", "Au"], "positions_angstrom": [[-9.575, 9.543, 5.501], [-1.915, 9.543, 5.501], [-5.745, 9.543, 5.501], [1.915, 4.127, 5.501], [-1.915, 4.127, 5.501], [-5.745, 12.127, 5.5], [-1.915, 6.711, 5.5], [-5.745, 6.711, 5.5], [-9.575, 12.127, 5.5], [1.915, 6.711, 5.5], [-7.66, 10.835, 5.657], [-3.83, 5.419, 5.657], [-3.83, 10.835, 5.657], [-0.0, 0.002, 5.657], [-0.0, 5.419, 5.657], [-7.66, 12.195, 7.443], [-3.83, 6.778, 7.443], [-3.83, 12.195, 7.443], [-0.0, 1.362, 7.443], [-0.0, 6.778, 7.443], [-7.66, 14.891, 7.443], [-3.83, 9.474, 7.443], [-7.66, 9.474, 7.443], [-0.0, 4.058, 7.443], [-3.83, 4.058, 7.443], [-5.745, 13.542, 7.361], [-1.915, 8.126, 7.361], [-5.745, 8.126, 7.361], [1.915, 2.71, 7.361], [-1.915, 2.71, 7.361], [-9.574, 9.478, 9.341], [-1.915, 9.478, 9.341], [-5.745, 9.478, 9.341], [1.915, 4.062, 9.341], [-1.915, 4.062, 9.341], [-5.745, 12.186, 9.341], [-1.915, 6.77, 9.341], [-5.745, 6.77, 9.341], [-9.574, 12.186, 9.341], [1.915, 6.77, 9.341], [-7.66, 10.832, 9.342], [-3.83, 5.416, 9.342], [-3.83, 10.832, 9.342], [0.0, 0.0, 9.342], [0.0, 5.416, 9.342], [-7.667, 12.191, 11.25], [-3.814, 6.774, 11.254], [-3.833, 12.194, 11.243], [-0.005, 1.353, 11.257], [-0.005, 6.773, 11.258], [-7.649, 14.891, 11.253], [-3.842, 9.477, 11.255], [-7.653, 9.476, 11.258], [-0.004, 4.056, 11.248], [-3.834, 4.055, 11.245], [-5.745, 13.539, 11.318], [-1.917, 8.129, 11.325], [-5.743, 8.119, 11.324], [1.913, 2.709, 11.322], [-1.916, 2.706, 11.322], [-9.568, 9.53, 13.209], [-1.925, 9.527, 13.188], [-5.745, 9.508, 13.242], [1.924, 4.112, 13.172], [-1.928, 4.114, 13.183], [-5.748, 12.127, 13.172], [-1.903, 6.737, 13.24], [-5.745, 6.719, 13.167], [-9.588, 12.143, 13.204], [1.913, 6.72, 13.21], [-7.664, 10.837, 13.057], [-3.837, 5.41, 13.055], [-3.833, 10.842, 13.059], [0.0, -0.005, 13.07], [0.007, 5.41, 13.058], [-2.927, 16.887, 16.033], [-5.459, 15.484, 15.97], [-8.023, 14.149, 15.974], [-6.752, 18.212, 15.948], [-9.303, 16.844, 15.976], [-8.008, 20.892, 16.061], [-10.58, 19.59, 15.955], [-9.299, 23.602, 15.914], [-11.862, 22.269, 16.07], [-14.396, 20.929, 16.019], [-13.12, 24.978, 15.912], [-4.188, 12.776, 15.984], [-4.832, 10.746, 17.969], [-3.544, 14.818, 17.946], [-6.106, 13.484, 17.976], [-4.85, 17.532, 17.966], [-7.382, 16.181, 17.949], [-6.09, 20.226, 17.982], [-8.664, 18.862, 17.962], [-11.222, 17.552, 17.945], [-9.932, 21.598, 17.987], [-12.484, 20.2, 17.966], [-11.212, 24.312, 17.948], [-13.779, 22.979, 17.982], [-2.914, 16.855, 19.956], [-5.467, 15.501, 19.956], [-8.02, 14.147, 19.956], [-6.744, 18.209, 19.956], [-9.297, 16.855, 19.956], [-8.02, 20.917, 19.956], [-10.574, 19.563, 19.956], [-9.297, 23.625, 19.956], [-11.85, 22.271, 19.956], [-14.403, 20.917, 19.956], [-13.127, 24.979, 19.956], [-4.19, 12.793, 19.956], [-4.829, 10.762, 22.006], [-3.552, 14.824, 22.006], [-6.105, 13.47, 22.006], [-4.829, 17.532, 22.006], [-7.382, 16.178, 22.006], [-6.105, 20.24, 22.006], [-8.658, 18.886, 22.006], [-11.212, 17.532, 22.006], [-9.935, 21.594, 22.006], [-12.488, 20.24, 22.006], [-11.212, 24.302, 22.006], [-13.765, 22.948, 22.006]]}, "run_times": ["search of a film's placings with PET-MAD (123 atoms): 47 s on 16 vCPUs (Intel Xeon).", "r²SCAN+rVV10 relaxation of a slab, 5 runs (48 to 123 atoms): 39 to 201 s each on 16 vCPUs (AMD EPYC).", "r²SCAN+rVV10 levels of a slab (123 atoms): 108 s on 16 vCPUs (AMD EPYC)."]}